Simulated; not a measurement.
{"formula": "SrB2Se4", "space_group": "Cc", "property": "large polarons", "method": {"name": "r²SCAN, by Fröhlich's model and Feynman's solution of it, from the band masses, the Born charges and the vibrations at Γ", "program": "dft", "known_error": "In our tests on six simple semiconductors and halides, the electrons' coupling lay within 20% of the value that follows from measurements in five (listed by Devreese, arXiv:cond-mat/0004497) and was half of it in CuCl (whose measured phonon we took from memory), and holes, edges of d or f bands and compounds of Pb, Bi or Po weren't tested."}, "notes": ["Spin–orbit coupling is left out. Where an edge is made of the levels of Se, other than s levels, it can change that carrier's mass severalfold, and the other values change with the mass.", "Masses are in electron masses, at the polar phonons' energy from each band edge, and α is the Fröhlich coupling. The model leaves out short-range forces, which can trap a carrier whatever its α.", "Here k is in the reciprocal vectors of the cell that is given.", "The remaining notes are on the crystal's structure and ground state.", "The gap in r²SCAN is typically 20 to 30% too narrow, by our tests."], "caution": "The crystal's structure or ground state is in some doubt; see the notes after the results.", "structure": {"cell": {"a": 6.882, "b": 16.039, "c": 6.402, "beta": 110.77}, "sites": [["Sr", "4a", 0, 0.1579, 0], ["B", "4a", 0.0813, 0.4809, 0.8848], ["B", "4a", 0.3051, 0.1376, 0.5591], ["Se", "4a", 0.0969, 0.2232, 0.4978], ["Se", "4a", 0.2732, 0.4929, 0.7064], ["Se", "4a", 0.3168, 0.0556, 0.7849], ["Se", "4a", 0.4714, 0.1403, 0.3676]], "relaxed_in": "r²SCAN", "starting_structure": "a calculated one from the Open Quantum Materials Database"}, "values": {"electron_frohlich_coupling": 3.15, "electron_polaron_binding_meV": 54, "electron_polaron_mass_m_e": 2.2, "hole_frohlich_coupling": 3.72, "hole_polaron_binding_meV": 64, "hole_polaron_mass_m_e": 3.6, "mean_longitudinal_polar_phonon_meV": 16}, "ground_state": {"method": "r²SCAN", "program": "dft", "energy_above_hull_meV_per_atom": 35, "magnetic_order": "none"}, "notes_on_the_results": {"notes": ["ε∞ is 5.29 and ε₀ is 11.1, and 1/ε∞ − 1/ε₀, as a mean over directions, is 0.0989. The longitudinal polar modes that screen most lie between 9 and 68 meV. One mean stands for them only roughly.", "Electrons, at a point near k = (0.44, 0, −0.44): the conductivity mass is 1.1, and α uses ⟨√m⟩² = 1.1. Summed over the polar modes, α is 3.15, and with a mean phonon of 16 meV the length √(ħ/2mω) is 14.6 Å. The polaron is bound by 53.9 meV, and its mass is 2.2.", "Holes, at the zone-boundary point k = (0, 1, 0): the conductivity mass is 1.4, and α uses ⟨√m⟩² = 1.5. Summed over the polar modes, α is 3.72, and with a mean phonon of 16 meV the length √(ħ/2mω) is 12.5 Å. The polaron is bound by 63.6 meV, and its mass is 3.6.", "The remaining notes are on the crystal's structure and ground state.", "Another structure of this formula, one from our own calculations in space group Cccm, lies 26 meV per atom below the crystal."]}, "run_times": {"this_property": ["r²SCAN DFPT Γ-point phonons, permittivity and Born charges with their ground state (14 atoms, 48 k-points, further k-points of its own for the field's response): 2.2 min on 16 vCPUs (Intel Xeon).", "r²SCAN single point with band energies, 2 runs (14 atoms, 32 k-points): 22 s (bands at 105 k-points) and 61 s (bands at 196 k-points) on 16 vCPUs (Intel Xeon).", "Together these used 58 vCPU-minutes."]}}